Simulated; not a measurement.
{"formula": "Sc4Ir2Zn", "space_group": "R-3m", "property": "Mössbauer parameters", "of": {"nucleus": "193Ir"}, "method": {"name": "r²SCAN", "program": "dft", "known_error": "These runs use's own PAW data, which differ from the ground state's."}, "notes": ["Spin–orbit coupling is left out, which can move the gradients at and beside Ir. In our tests it moved some heavy elements' by next to nothing, and Bi's in Bi₂Se₃ by over half."], "structure": {"cell": {"a": 4.582, "c": 21.922}, "sites": [["Sc", "6c", 0, 0, 0.1296], ["Sc", "6c", 0, 0, 0.381], ["Ir", "6c", 0, 0, 0.2532], ["Zn", "3a", 0, 0, 0]], "relaxed_in": "r²SCAN", "starting_structure": "a calculated one from the Alexandria database"}, "values": {"sites": {"Ir": {"isomer_shift_mm_per_s": 2.44, "quadrupole_splitting_mm_per_s": 0.86, "Vzz_1e21_V_per_m2": 5.59, "asymmetry": 0, "Vzz_axis": "along c (towards a neighbouring Sc)"}}}, "ground_state": {"method": "r²SCAN", "program": "dft", "energy_above_hull_meV_per_atom": 15, "magnetic_order": "none"}, "notes_on_the_results": {"notes": ["The parameters are for atoms at rest. Velocities are for the γ ray of 73 keV. The splitting has the sign of eQVzz, for the ground level's tabulated quadrupole moment Q of +751 mb (Stone, IAEA, INDC(NDS)-0833, 2021).", "By Löwdin's projections in the DFT code, Ir's d orbitals hold 8.21 electrons, and dxy + dx²−y² − (dxz + dyz)/2 − dz² is +0.01, with z along the axis of Vzz. These counts move charge from anions to cations, so they compare only between sites with like neighbours, and to about 0.03 electron. A positive imbalance makes Vzz more positive, but uneven p orbitals, which aren't counted, often outweigh it.", "The isomer shift is against Ir metal, from the density at the nucleus by a straight line that is fitted to the measured shifts of 7 sites. So few sites make the known error itself unsure, and five of them are complex ions, which we calculated in salts of our own choice."]}, "run_times": {"this_property": ["r²SCAN single point with electric field gradients (7 atoms, 2,916 k-points): 58 s on 4 vCPUs (Intel Xeon).", "r²SCAN single point with electric field gradients on a coarser k-mesh as a check (7 atoms, 1,372 k-points): 21 s on 4 vCPUs (Intel Xeon).", "r²SCAN single point (7 atoms, 864 k-points): 17 s on 4 vCPUs (AMD EPYC).", "Together these used 6.4 vCPU-minutes."]}}